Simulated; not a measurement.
{"formula": "Sr5Ga6O14", "space_group": "P2_1/c", "property": "elastic stiffness", "method": {"name": "r²SCAN, from the stresses under strains of about 1% with the atoms relaxed, at 0 K", "program": "dft", "known_error": "In our tests of r²SCAN on semiconductors and insulators without moments, the bulk modulus was typically 6% from the measured one (167 crystals), and the shear modulus 4%, mostly too high (57)."}, "notes": ["The constants are the independent ones, in Voigt's notation, with x along a and y in the plane of a and b.", "The first three moduli are a polycrystal's, as Hill's means of Reuss's and Voigt's bounds, and they give the sound speeds and the Debye temperature. The hydrostatic bulk modulus is a single crystal's, in the limit of zero pressure. The minimum conductivity is Cahill's estimate of what vibrations alone would carry in the same solid fully disordered, at high temperature, and isn't the crystal's.", "An elastically stable crystal can still have unstable vibrations.", "The remaining notes are on the crystal's structure and ground state.", "The measured crystal that matches it was made under high pressure, and may be only metastable at normal pressure.", "The gap in r²SCAN is typically 20 to 30% too narrow, by our tests."], "structure": {"cell": {"a": 8.156, "b": 8.191, "c": 10.894, "beta": 92.33}, "sites": [["Sr", "2a", 0, 0, 0], ["Sr", "4e", 0.1593, 0.09, 0.469], ["Sr", "4e", 0.4083, 0.7477, 0.0026], ["Ga", "4e", 0.1043, 0.7287, 0.7394], ["Ga", "4e", 0.2688, 0.0862, 0.753], ["Ga", "4e", 0.3867, 0.0598, 0.2122], ["O", "4e", 0.1015, 0.1816, 0.8377], ["O", "4e", 0.1058, 0.7208, 0.9056], ["O", "4e", 0.1633, 0.5774, 0.1618], ["O", "4e", 0.228, 0.5819, 0.6515], ["O", "4e", 0.3369, 0.2381, 0.6387], ["O", "4e", 0.4133, 0.0586, 0.3771], ["O", "4e", 0.4243, 0.0104, 0.8654]], "relaxed_in": "r²SCAN", "starting_structure": "a measured one from the Crystallography Open Database"}, "values": {"bulk_modulus_GPa": 97.0, "shear_modulus_GPa": 37.5, "young_modulus_GPa": 99.6, "poisson_ratio": 0.33, "elastically_stable": true, "elastic_constants_GPa": {"C11": 148, "C12": 77.5, "C13": 59.0, "C22": 171, "C23": 65.4, "C33": 172, "C44": 38.4, "C55": 18.4, "C66": 52.3, "C15": 4.7, "C25": 6.2, "C35": 15.3, "C46": 2.9}, "density_g_per_cm3": 4.93, "hydrostatic_bulk_modulus_GPa": 94.6, "bulk_modulus_bounds_GPa": [94.6, 99.4], "shear_modulus_bounds_GPa": [33.9, 41.1], "universal_anisotropy_index": 1.1, "bulk_over_shear_modulus": 2.59, "young_moduli_along_x_y_z_GPa": [107, 122, 131], "linear_compressibilities_along_x_y_z_per_TPa": [3.92, 2.78, 3.88], "longitudinal_sound_speed_km_per_s": 5.46, "transverse_sound_speed_km_per_s": 2.76, "mean_sound_speed_km_per_s": 3.09, "debye_temperature_K": 377, "minimum_lattice_thermal_conductivity_W_per_m_K": 1.0}, "ground_state": {"method": "r²SCAN", "program": "dft", "energy_above_hull_meV_per_atom": 4, "magnetic_order": "none"}, "run_times": {"this_property": ["r²SCAN relaxation in a fixed cell for the elastic constants, 9 runs (50 atoms, 36 k-points): from 32 s (3 steps) to 72 s (5 steps) on 16 vCPUs (AMD EPYC), summing to 8.2 min."]}}